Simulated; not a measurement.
{"formula": "La4PN2", "space_group": "Cmcm", "property": "magnetic moments under pressure", "method": {"name": "r²SCAN, from cells of slightly less and more volume with the shape and atoms relaxed, at 0 K", "program": "dft", "known_error": "In our tests of r²SCAN on three strongly magnetic metals, the net moment's fall with pressure was within 12% of the measured one in two of them, but three times too small in YFe₂, and in 29 crystals whose d ln m/d ln V was 1 or more, another meta-GGA found no magnetic order in half, and typically differed by a factor of two in the rest."}, "caution": "The crystal's structure or ground state is in some doubt; see the notes after the results.", "structure": {"cell": {"a": 3.964, "b": 12.659, "c": 12.514}, "sites": [["La", "4a", 0, 0, 0], ["La", "4c", 0, 0.4278, 0.25], ["La", "8f", 0, 0.2724, 0.6122], ["P", "4c", 0, 0.0971, 0.25], ["N", "8f", 0, 0.3574, 0.0581]], "relaxed_in": "r²SCAN", "starting_structure": "a calculated one from the Alexandria database"}, "values": {"log_moment_slope_with_log_volume": 7.77, "hydrostatic_bulk_modulus_GPa": 78.7}, "ground_state": {"method": "r²SCAN", "program": "dft", "energy_above_hull_meV_per_atom": 58, "magnetic_order": "ferromagnetic", "kind_of_order_is_decided_in_this_method": false}, "notes_on_the_results": {"notes": ["With 2% less and more volume (steps of 0.02 in ln V), and the shape and atoms relaxed, in the same magnetic order, the pressure changes by +1.64 and −1.50 GPa, which is a bulk modulus of 78.7 GPa. Each 1% of volume changes a by 0.32%, b by 0.30% and c by 0.39%.", "The integral of the spin density's size, which is 0.08 μB per atom, changes by −13.87% when squeezed and by +17.21% when stretched, so d ln m/d ln V is 7.77. The net moment changes by −0.014 and +0.004 μB per formula unit.", "The remaining notes are on the crystal's structure and ground state.", "The magnetic order is undecided, since no order with opposed spins was tried. DFT often gives a metal weak moments that the real one lacks, so this one's may not be real."]}, "run_times": {"this_property": ["r²SCAN relaxation in a fixed cell, 8 runs (14 atoms, 324 k-points, spin-polarised): from 47 s (2 steps) to 2.2 min (5 steps) on 16 vCPUs (AMD EPYC), summing to 9.3 min."]}}